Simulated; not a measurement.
{"formula": "TiIr4Zn2Sn", "space_group": "P4/mmm", "property": "Mössbauer parameters", "of": {"nucleus": "119Sn"}, "method": {"name": "r²SCAN", "program": "dft", "known_error": "In our tests its isomer shifts missed 27 measured ones by 0.12 mm/s on average, and its splittings were typically a quarter off, and too large for tin(II)."}, "notes": ["The parameters are for atoms at rest. Velocities are for the γ ray of 23.87 keV. The splitting has the sign of eQVzz, for the excited level's tabulated quadrupole moment Q of −132 mb (Stone, IAEA, INDC(NDS)-0833, 2021).", "The isomer shift is against CaSnO₃ or SnO₂, from the density at the nucleus by a straight line that is fitted to the measured shifts of 27 sites. How well it ranks similar crystals hasn't been tested.", "Spin–orbit coupling is left out, which can move the gradients at and beside Ir and Sn. In our tests it moved some heavy elements' by next to nothing, and Bi's in Bi₂Se₃ by over half."], "structure": {"cell": {"a": 4.237, "c": 6.535}, "sites": [["Ti", "1a", 0, 0, 0], ["Ir", "4i", 0, 0.5, 0.2426], ["Zn", "1b", 0, 0, 0.5], ["Zn", "1c", 0.5, 0.5, 0], ["Sn", "1d", 0.5, 0.5, 0.5]], "relaxed_in": "r²SCAN", "starting_structure": "a calculated one from the Open Quantum Materials Database"}, "values": {"sites": {"Sn": {"isomer_shift_mm_per_s": 1.05, "quadrupole_splitting_mm_per_s": 0.23, "Vzz_1e21_V_per_m2": -2.76, "asymmetry": 0, "Vzz_axis": "along c"}}}, "ground_state": {"method": "r²SCAN", "program": "dft", "energy_above_hull_meV_per_atom": 60, "magnetic_order": "none"}, "notes_on_the_results": {"notes": ["By Löwdin's projections, Sn's valence shell holds 1.35 s and 3.09 p electrons, of which the p orbital along the axis of Vzz holds 1.02 electrons, and the two across it 1.04 each on average. These counts move charge from anions to cations, so they compare only between sites with like neighbours, and to about 0.03 electron. In our tests an imbalance of under 0.2 electron followed the gradient poorly. In a few test crystals an s electron was worth about +3.6 mm/s of shift, and a p electron −0.4."]}, "run_times": {"this_property": ["r²SCAN single point with electric field gradients (8 atoms, 3,388 k-points): 16 s on 16 vCPUs (AMD EPYC).", "r²SCAN single point with electric field gradients (8 atoms, 1,620 k-points): 29 s on 4 vCPUs (AMD EPYC).", "r²SCAN single point (8 atoms, 720 k-points): 20 s on 4 vCPUs (AMD EPYC).", "Together these used 7.5 vCPU-minutes."]}}